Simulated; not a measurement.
{"formula": "KAu(IO3)4", "space_group": "C2", "property": "point defect", "of": {"defect": "K vacancy"}, "method": {"name": "r²SCAN supercell at one k-point, searched from several starting structures in PBEsol, corrected for its size, and set against HSE06's band edges", "program": "VASP 6.6.1, with our DFT code for the band edges and the permittivity, and pydefect 0.10.1 for the correction", "known_error": "This sort of defect wasn't checked systematically, but donors' levels deeper than 0.1 eV were 0.4 eV from measured ones on average, and anion vacancies' 0.6 eV, and localised holes were up to 0.8 eV too deep; formation energies were 0.5 eV off for Schottky and Frenkel pairs, nearly all in halides, and a like calculation of neutral oxygen vacancies was 0.8 eV off."}, "notes": ["Charges from +3 to −1 were calculated, in a supercell of 72 atoms whose images lie 10.0 Å apart. There, at one mean-value k-point, away from Γ, VASP relaxed 13 defect structures with PBEsol, and then, with r²SCAN, the best at each charge that the defect held. A relaxation stops, often at its first step in the second functional, once it is predicted to gain under 4 meV more in the first or 8 meV in the second, and that gain is counted. One that runs out of steps may have up to 50 meV left. The size correction (after Kumagai and Oba) uses a static permittivity of 6.8 to 11.2 by axis.", "The remaining notes are on the crystal's structure and ground state.", "In our tests on compounds of Rh, Ir, Pd, Pt or Au with oxygen or a halogen, the gap in r²SCAN was typically 30 to 50% narrower than HSE06's, which may itself be too wide."], "caution": "Some of these results are doubtful; see the notes after them.", "values": {"host_band_gap_eV": 3.74, "stable_charges": [0, -1], "further_charges_may_be_stable": true, "transition_levels": [{"charges": "0/-1", "above_valence_band_eV": 1.24, "below_conduction_band_eV": 2.5, "kind": "hole localised at the defect"}], "formation_energy_with_fermi_level_at_valence_band_top_eV": {"+1": 1.86, "0": 1.36, "-1": 2.6}, "formation_energy_with_fermi_level_in_mid_gap_eV": 0.73, "growth_for_these_energies": {"chemical_potentials_from_elements_at_0_K_eV": {"K": -4.46}, "in_equilibrium_with": ["solid K₂Au(IO₃)₅ from the Materials Project", "solid Au₂O₃ from the Materials Project"]}, "unpaired_electrons": {"0": 1, "-1": 0}, "capture_of_a_carrier": {"charge_before": 0, "captures": "electron", "zero_phonon_line_eV": 2.5, "relaxation_energy_eV": 1.41, "mean_phonon_energy_meV": 47, "huang_rhys_factor": 30.0, "classical_barrier_to_nonradiative_capture_eV": 0.21, "emission_peak_if_radiative_eV": 1.09, "emission_width_at_300_K_eV": 0.71}}, "structure": {"cell": {"a": 13.477, "b": 5.485, "c": 8.373, "beta": 108.96}, "sites": [["K", "2a", 0, -0.008, 0], ["Au", "2b", 0, 0.8187, 0.5], ["I", "4c", 0.1533, 0.506, 0.3423], ["I", "4c", 0.1786, 0.5553, 0.8341], ["O", "4c", 0.0263, 0.4297, 0.1983], ["O", "4c", 0.1029, 0.8366, 0.7308], ["O", "4c", 0.1177, 0.82, 0.4043], ["O", "4c", 0.15, 0.3466, 0.5291], ["O", "4c", 0.1984, 0.1473, 0.1888], ["O", "4c", 0.1962, 0.6819, 0.0409]], "relaxed_in": "r²SCAN", "starting_structure": "a calculated one from the Materials Project"}, "ground_state": {"method": "r²SCAN", "program": "our DFT code", "energy_above_hull_meV_per_atom": 0, "magnetic_order": "none"}, "notes_on_the_results": {"notes": ["Aligned by the mean electrostatic potential, HSE06's valence-band top lies 0.69 eV below r²SCAN's, and its conduction-band bottom 0.44 eV above r²SCAN's, whose gap is 2.61 eV with the supercell's settings. These values leave out spin–orbit coupling, which widens the ground state's gap by 0.02 eV. Unless it is said below, a deep level stays put while those edges move, so its depth changes by that edge's shift.", "At the level (0/−1) the hole is localised on a pair of O that were 2.75 Å apart. Its energy is taken from the orbital that it empties, in the distorted cell with that orbital filled, since r²SCAN would spread it out, and moves with the valence-band top from r²SCAN to HSE06. It isn't known whether the defect can turn positive, since no starting structure put a second hole into the first one's distortion.", "At a charge of −1, its 8 nearest O (at first 2.76 to 3.12 Å away) move about 0.05 Å outwards. At a charge of 0 the defect has the localised hole. It is shared by two O, which close from 2.75 to 2.32 Å and hold 52% and 38% of its orbital. Another bond of 2.49 Å, between one I and one O, shortens by 0.25 Å.", "At a charge of +1 it or the atoms near it can rearrange, but the best such structure that was found misses being stable by 0.51 eV where it comes nearest: one O atom nearby moves 1.3 Å, and then has 1 O at 1.51 Å.", "By these energies the crystal can't form from I₂ and O₂ at 1000 K and 1 bar (−1.06 eV for I and −1.10 eV for O), so the growth that needs the least of those gases is taken, whether or not it is the best.", "At a charge of 0 the defect can capture an electron from the conduction-band bottom, which frees 2.50 eV. The atoms then move, by 5.8 amu^½ Å in mass-weighted distance, and give 1.41 eV to phonons, so the emission peaks at 1.09 eV. Of that relaxation, 0.27 eV is the correction for the cell's size, mostly for the ions' polarisation beyond it. The motion and its forces are only those within the cell. By the forces that set off that motion, the phonons' mean energy is 47 meV, and so the Huang–Rhys factor is 30. That makes the band 0.61 eV wide at half its height in the cold, and 0.71 eV at 300 K. The two states' parabolas cross 0.21 eV up, which is the classical barrier to capture without light. Any error in HSE06's gap passes into these energies. Stiff modes rule the phonons' mean energy, so the Huang–Rhys factor is a lower bound. The electron is taken from its band's edge, though by this method it first traps itself in this crystal, by 0.88 eV, which would lower the zero-phonon line by as much. In our tests in GaN, this method's emission peaks were 0.15 to 0.9 eV too low.", "These further numbers aren't settled. A state at a charge of +2 isn't counted, since this method can't put a further, loosely held hole on the same footing as the trapped first one. If it is counted, then by r²SCAN's own states, at +2, +1 and −1, without the trapped one, (+2/−1) lies 0.48 eV above the valence-band top.", "By this method a hole also traps itself in the perfect crystal, by 0.72 eV, so no more than the rest of its depth binds it to the defect.", "With the Fermi level less than 1.14 eV below the conduction-band bottom its energy is below zero, so it would form until it had pushed the Fermi level back.", "Only the nearest neighbours are listed, so longer bonds may be left out. HSE06 often makes so wide a gap too narrow, by a few tenths of an eV or, in the widest, by over 2 eV, so levels may lie further from one edge or both than is given, and one just inside the true gap may be missed. The edges' error also passes into the formation energies of charged states, and of those with a shallow or localised carrier.", "Another form of this crystal is 2 meV per atom lower, so this one may be unstable to a distortion that this supercell can't hold."]}, "run_times": {"this_property": ["Our DFT code, r²SCAN single point (18 atoms, 36 k-points): 22 s on 4 vCPUs (Intel Xeon).", "Our DFT code, HSE06 single point with band energies (18 atoms, 36 k-points, bands at 3 k-points): 4.1 min on 16 vCPUs (Intel Xeon).", "Our DFT code, r²SCAN single point with band energies (18 atoms, 72 k-points, bands at 4 k-points): 38 s on 4 vCPUs (Intel Xeon).", "Our DFT code, r²SCAN DFPT Γ-point phonons, permittivity and Born charges with their ground state (18 atoms, 50 k-points, further k-points of its own for the field's response): 96 s on 16 vCPUs (Intel Xeon).", "pydefect, finite-size charge corrections, 21 runs: 2 to 3 s each on 4 vCPUs, summing to 55 s.", "Its runs, timed or not, include those on the perfect crystal, and any on an element, but not those behind its hull of competing phases."]}}